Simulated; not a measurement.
{"formula": "Ti4Sb", "space_group": "Imma", "property": "electric field gradients and quadrupole couplings", "method": {"name": "r²SCAN", "program": "dft", "known_error": "In our tests on 74 crystals, none a known magnet or with a U, 83 quadrupole couplings lay typically 10% from the measured ones, but small ones can be far off, and in four salts with nearly degenerate d orbitals Fe's Mössbauer splittings were mostly 1.6 to 3 times too large."}, "notes": ["The gradients are for atoms at rest. Vzz is the tensor's principal value of largest size. A coupling is the size of eQVzz/h, for the isotope's tabulated quadrupole moment Q (Stone, IAEA, INDC(NDS)-0833, 2021). A site's number counts its element's sites in the structure's order.", "Spin–orbit coupling is left out, which can move the gradients at and beside Sb. In our tests it moved some heavy elements' by next to nothing, and Bi's in Bi₂Se₃ by over half.", "The gradients are those of the magnetic state, whose order, uneven filling of the orbitals or slight distortion can give a site a gradient or an asymmetry that the structure's symmetry forbids. Where it makes a site's atoms differ, the largest is given. An NQR line leaves out the hyperfine field of that order, which would split it.", "The remaining notes are on the crystal's structure and ground state.", "r²SCAN can give a metal moments that are too large, or that the real one lacks, and can choose the wrong order."], "caution": "Some of these results are doubtful; see the notes after them.", "values": {"sites": {"Ti1": {"Vzz_1e21_V_per_m2": -4.33, "asymmetry": 0.96, "isotope": "49Ti", "quadrupole_coupling_size_MHz": 25.9, "highest_NQR_line_MHz": 4.99}, "Ti2": {"Vzz_1e21_V_per_m2": -5.82, "asymmetry": 0.13, "isotope": "49Ti", "quadrupole_coupling_size_MHz": 34.8, "highest_NQR_line_MHz": 7.44}, "Ti3": {"Vzz_1e21_V_per_m2": -0.48, "asymmetry": 0.38, "isotope": "49Ti", "quadrupole_coupling_size_MHz": 2.89, "highest_NQR_line_MHz": 0.609}, "Sb": {"Vzz_1e21_V_per_m2": -7.12, "asymmetry": 0.86, "Vzz_axis": "along b (towards a neighbouring Ti)", "isotope": "121Sb", "quadrupole_coupling_size_MHz": 93.4, "highest_NQR_line_MHz": 25.3}}}, "structure": {"cell": {"a": 4.624, "b": 5.585, "c": 13.53}, "sites": [["Ti", "4a", 0, 0, 0], ["Ti", "4e", 0, 0.25, 0.3979], ["Ti", "8h", 0, 0.0121, 0.198], ["Sb", "4e", 0, 0.25, 0.6108]], "relaxed_in": "r²SCAN", "starting_structure": "a calculated one from the Alexandria database"}, "ground_state": {"method": "r²SCAN", "program": "dft", "energy_above_hull_meV_per_atom": 68, "magnetic_order": "ferrimagnetic", "kind_of_order_is_decided_in_this_method": false}, "notes_on_the_results": {"notes": ["By Löwdin's projections, Sb's p orbital along the axis of Vzz holds 1.28 electrons, and the two across it 1.30 each on average. These counts move charge from anions to cations, so they compare only between sites with like neighbours, and to about 0.03 electron. In our tests an imbalance of under 0.2 electron followed the gradient poorly.", "At Ti1, Ti2 and Ti3, a coarser mesh of k-points may change the gradient by up to a quarter, or by 0.04 × 10²¹ V/m² where it is small.", "Where the asymmetry is near 1, Vzz's sign and axis say little.", "The remaining notes are on the crystal's structure and ground state.", "The magnetic order is undecided, since the lowest states are too close to rank with confidence."]}, "run_times": {"this_property": ["r²SCAN single point with electric field gradients, 2 runs (10 atoms, spin-polarised): 72 s (1,125 k-points) and 2.5 min (2,560 k-points) on 16 vCPUs (AMD EPYC).", "r²SCAN single point (10 atoms, 540 k-points, spin-polarised): 49 s on 16 vCPUs (AMD EPYC).", "Together these used 72 vCPU-minutes."]}}